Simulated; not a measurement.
{"formula": "HoMo6Se8", "space_group": "R-3", "property": "orbital make-up of the electronic states", "method": {"name": "r²SCAN, with Löwdin's projections of the states", "program": "our DFT code", "known_error": "In our tests on 61 crystals, our DFT code and VASP agreed within 0.05 eV on a centre and 1 point on a share nine times in ten, but another choice of orbitals often changes a share by 10 to 60% of itself, and typically moves a centre by 0.1 eV, or by 0.3 for an early metal's d and 0.7 for a metal's p."}, "notes": ["Our DFT code projects the states on free atoms' orbitals, made orthogonal by Löwdin's method, and our own script averages over energy, so counts and shares are approximate.", "A shell's centre is the mean energy of the middle 80% of its filled states, over all its element's atoms, and its marks are the means around their 10% and 90% points. Its count includes its share of the bonds, so a formally empty shell has one too.", "Energies are from the Fermi level, and states are counted down to −17 eV. A shell may have gaps between its marks, so its centre is a mean and needn't be a level. Weight in a distant band can pull a mark far out, and the centre too.", "Densities of states are of both spins, and are converged to about 5%, except beside narrow peaks and in dips. Those at the Fermi level are averaged over about 0.1 eV, so beside a steep edge they take in its tail.", "The rest of the states lies in shells that aren't named, such as most elements' outer s, or in no orbital, as between the atoms. Most metals' empty p shells aren't projected on, so their neighbours' counts and shares take in part of that weight.", "The d shell of Ho is wide enough to take in part of the neighbours' states, so its weight in the filled states and at the Fermi level can be too high.", "These states are calculated without spin–orbit coupling, which would split Se 4p.", "The remaining notes are on the crystal's structure and ground state.", "Ho is calculated as trivalent, with its 4f electrons held in the core, so their moment and levels are left out. Its PAW file is pslibrary's, regenerated with an added f projector that was set by agreement with VASP."], "values": {"filled_shells": {"Ho 5d": {"electrons_per_atom": 1.7, "centre_eV": null, "lower_mark_eV": null, "upper_mark_eV": -0.9}, "Mo 4d": {"electrons_per_atom": 5.2, "centre_eV": -2.46, "lower_mark_eV": -6.1, "upper_mark_eV": -0.6}, "Se 4p": {"electrons_per_atom": 4.4, "centre_eV": -3.59, "lower_mark_eV": -5.6, "upper_mark_eV": -1.4}}, "states_at_the_fermi_level_per_eV_per_atom": 0.5, "mean_states_per_eV_per_atom_in_ranges_from_the_fermi_level": {"−1.5 to 0 eV": 0.74, "−0.3 to 0 eV": 0.46, "0 to 0.3 eV": 0.23, "0 to 1.5 eV": 0.16}, "shares_at_the_fermi_level_percent": {"Mo 4d": 65, "Se 4p": 28, "Ho 5d": 3, "the rest": 4}, "states_at_the_fermi_level_per_eV_per_atom_of_its_element": {"Ho 5d": 0.2, "Mo 4d": 0.82, "Se 4p": 0.26}}, "structure": {"cell": {"a": 9.5, "c": 11.795}, "sites": [["Ho", "3a", 0, 0, 0], ["Mo", "18f", 0.0177, 0.1697, 0.4061], ["Se", "6c", 0, 0, 0.2363], ["Se", "18f", 0.0061, 0.6265, 0.7485]], "relaxed_in": "r²SCAN", "starting_structure": "a calculated one from the Materials Project"}, "ground_state": {"method": "r²SCAN", "program": "our DFT code", "energy_above_hull_meV_per_atom": 18, "magnetic_order_without_4f_moments": "none"}, "notes_on_the_results": {"notes": ["Part of Ho 5d lies far down, among the s bands, which pull its lower mark down to −12.3 eV, and can pull its centre too, which comes out at −4.34 eV, so neither is given as a value.", "Within 1.5 eV of the Fermi level the density of states, per eV and atom and averaged over about 0.1 eV, is highest (1.13) at −1.35 eV. Unaveraged, it is under 0.002, as in a gap or a very light band, from about +0.23 to +1.13 eV.", "The remaining notes are on the crystal's structure and ground state.", "The ground state's Fermi level lies about 0.2 eV below a gap of about 1.0 eV, with 1 hole between them for every 15 atoms."]}, "run_times": {"this_property": ["Our DFT code, r²SCAN single point with density of states (15 atoms, 6×6×6 k-mesh, 10×10×10 k-mesh for the density of states): 53 s on 16 vCPUs (AMD EPYC)."]}}